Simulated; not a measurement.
{"formula": "Nd3Si2S8I", "space_group": "C2/c", "property": "band gap", "method": {"name": "HSE06, without phonons or spin–orbit coupling, but for the values that name the coupling", "program": "our DFT code", "known_error": "In our tests on six semiconductors with 4f electrons in the core, HSE06's gap was narrower than the measured one, mostly an edge of absorption, by 0.35 eV on average and by up to 0.6."}, "notes": ["HSE06's band edges were sought on its k-mesh, at points where the ground state's bands lie at or near their edges, and where its own levels pointed to a narrower gap. So a place that symmetry doesn't fix is usually taken from those bands, and is only rough.", "Real 4f levels can lie within the gap, and absorb light below it.", "Coordinates of k are in the reciprocal axes of the conventional cell.", "The remaining notes are on the crystal's structure and ground state.", "Nd is calculated as trivalent, with its 4f electrons held in the core, so their moment and levels are left out. Its PAW file is pslibrary's, regenerated with an added f projector that was set by agreement with VASP.", "The ground state's values with spin–orbit coupling are our DFT code's without it, plus the changes that VASP finds in r²SCAN, since our DFT code can't add it with our PAW files that hold 4f electrons in the core."], "values": {"band_gap_eV": 3.51, "gap_type": "indirect, but nearly direct", "valence_top_at": "Γ", "conduction_bottom_at": "near k = (0.18, 0, 0.45)", "least_direct_gap_eV": 3.52, "least_direct_gap_at": "Γ", "band_gap_with_spin_orbit_eV": 3.42, "least_direct_gap_with_spin_orbit_eV": 3.44}, "structure": {"cell": {"a": 15.977, "b": 7.849, "c": 10.867, "beta": 97.9}, "sites": [["Nd", "4e", 0, 0.098, 0.25], ["Nd", "8f", 0.1986, 0.6227, 0.1818], ["Si", "8f", 0.1598, 0.0368, 0.0293], ["S", "8f", 0.0685, 0.1542, 0.5432], ["S", "8f", 0.1452, 0.2448, 0.1471], ["S", "8f", 0.1494, 0.099, 0.8387], ["S", "8f", 0.2184, 0.431, 0.4148], ["I", "4e", 0, 0.5134, 0.25]], "relaxed_in": "r²SCAN", "starting_structure": "a measured one from the Crystallography Open Database"}, "ground_state": {"method": "r²SCAN", "program": "our DFT code", "energy_above_hull_meV_per_atom": 0, "band_gap_eV": 2.97, "band_gap_with_spin_orbit_eV": 2.88, "magnetic_order_without_4f_moments": "none"}, "notes_on_the_results": {"notes": ["At their nearest, the two edges' k-points lie 0.28 Å⁻¹ apart.", "The gap with spin–orbit coupling is HSE06's, less the 0.09 eV that the coupling takes from the gap in VASP's r²SCAN on this structure. That is only an estimate. The least direct gap with it is estimated in the same way. The coupling can't be added in our DFT code, since our PAW files with 4f electrons in the core are only scalar-relativistic."]}, "run_times": {"this_property": ["Our DFT code, HSE06 single point with band energies (28 atoms, 18 k-points, bands at 7 k-points): 6.7 min on 32 vCPUs (AMD EPYC)."]}}